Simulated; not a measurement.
{"formula": "C14H8Br2F2O2", "space_group": "P2_1/c", "property": "orbital make-up of the electronic states", "method": {"name": "r²SCAN+rVV10, with Löwdin's projections of the states", "program": "our DFT code", "known_error": "In our tests on 61 crystals, our DFT code and VASP agreed within 0.05 eV on a centre and 1 point on a share nine times in ten, but another choice of orbitals often changes a share by 10 to 60% of itself, and typically moves a centre by 0.1 eV, or by 0.3 for an early metal's d and 0.7 for a metal's p."}, "notes": ["Our DFT code projects the states on free atoms' orbitals, made orthogonal by Löwdin's method, and our own script averages over energy, so counts and shares are approximate.", "A shell's centre is the mean energy of the middle 80% of its filled states, over all its element's atoms, and its marks are the means around their 10% and 90% points. Its count includes its share of the bonds, so a formally empty shell has one too.", "Energies are from the valence-band top, and states are counted down to −12 eV. A shell may have gaps between its marks, so its centre is a mean and needn't be a level. Weight in a distant band can pull a mark far out, and the centre too.", "The shares of the highest filled and the lowest empty state are means over any states that are degenerate with them. Those within 0.3 eV can differ, since a flatter band nearby can outweigh that state.", "The rest of the states lies in shells that aren't named, such as most elements' outer s, or in no orbital, as between the atoms.", "These states are calculated without spin–orbit coupling, which would split Br 4p.", "The remaining notes are on the crystal's structure and ground state.", "In a crystal of molecules, the gap in r²SCAN+rVV10 was typically 35 to 45% narrower than by G₀W₀ in our tests."], "caution": "Some of these results are doubtful; see the notes after them.", "structure": {"cell": {"a": 3.956, "b": 5.605, "c": 28.905, "beta": 92.19}, "sites": [["C", "4e", -0.0046, 0.1611, 0.0922], ["C", "4e", 0.0522, 0.5973, 0.3622], ["C", "4e", 0.0685, 0.246, 0.1731], ["C", "4e", 0.0982, 0.5573, 0.4856], ["C", "4e", 0.1593, 0.1298, 0.5808], ["C", "4e", 0.2333, 0.0445, 0.6618], ["C", "4e", 0.2799, 0.5197, 0.1161], ["H", "4e", 0.0334, 0.1979, 0.2088], ["H", "4e", 0.1817, 0.0669, 0.8542], ["H", "4e", 0.1962, 0.0817, 0.5451], ["H", "4e", 0.4093, 0.6831, 0.1075], ["O", "4e", 0.132, -0.0007, 0.9412], ["Br", "4e", 0.4011, 0.6574, 0.2103], ["F", "4e", 0.297, 0.7363, 0.5015]], "relaxed_in": "r²SCAN+rVV10", "starting_structure": "a measured one from the Crystallography Open Database"}, "values": {"filled_shells": {"C 2p": {"electrons_per_atom": 2.7, "centre_eV": -4.87, "lower_mark_eV": -9.8, "upper_mark_eV": -0.7}, "H 1s": {"electrons_per_atom": 0.7, "centre_eV": -5.85, "lower_mark_eV": -9.9, "upper_mark_eV": -3.2}, "O 2p": {"electrons_per_atom": 4.2, "centre_eV": -5.5, "lower_mark_eV": -10.1, "upper_mark_eV": -1.7}, "Br 4p": {"electrons_per_atom": 5.0, "centre_eV": -2.23, "lower_mark_eV": -5.3, "upper_mark_eV": -0.6}, "F 2p": {"electrons_per_atom": 5.3, "centre_eV": -6.52, "lower_mark_eV": -9.8, "upper_mark_eV": -3.9}}, "shares_within_0.3_eV_of_the_valence_band_top_percent": {"C 2p": 61, "Br 4p": 23, "O 2p": 11, "F 2p": 3, "the rest": 2}, "shares_within_0.3_eV_of_the_conduction_band_bottom_percent": {"C 2p": 89, "Br 4p": 2, "H 1s": 1, "the rest": 9}, "shares_of_the_highest_filled_state_percent": {"C 2p": 63, "O 2p": 15, "F 2p": 10, "Br 4p": 8, "the rest": 3}, "shares_of_the_lowest_empty_state_percent": {"C 2p": 87, "Br 4p": 2, "H 1s": 1, "the rest": 10}}, "ground_state": {"method": "r²SCAN+rVV10", "program": "our DFT code", "energy_above_hull_meV_per_atom": 342, "magnetic_order": "none"}, "notes_on_the_results": {"notes": ["What a shell has below the lowest energy that is counted, as in the 2s bands of N, O and F, is left out, so its count can be short. That limit may run through a band here, so the marks and centres of O 2p may depend on it."]}, "run_times": {"this_property": ["Our DFT code, r²SCAN+rVV10 single point with density of states (56 atoms, 105 k-points, 420-point k-mesh for the density of states): 76 s on 16 vCPUs (AMD EPYC)."]}}